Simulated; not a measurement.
{"step": "a step that breaks Cl283–H284 and forms Si201–Cl283 and O272–H284, which the search gave in place of C• + HCl → C–Cl + H", "site": "a dangling bond on C, backed by three Si", "place": "0.8 Å into the 4H-SiC from interface 2, the C face, (000-1), of 4H-SiC under SiO₂", "stack": "SiO₂ on the polar faces of 4H-SiC", "model": "The clean cell has 282 atoms and is 11.1 × 11.1 Å in the plane. It repeats 15 Å of 4H-SiC and 11 Å of amorphous SiO₂, with no vacuum. In the plane the 4H-SiC has r²SCAN's lattice constant (a = 3.078 Å). The film is one small, fully bonded network of about 2.2 g/cm³, which stands in for the glass. Interface 1 has 11 Si–O bonds to the film, with one C adatom on three Si. Interface 2 has eight C–Si and three C–O bonds to the film. The cell is one of 48 networks that were annealed by switching bonds under a model of springs, with eight H atoms on chosen sorts of site. The learned potential PET-MAD relaxed the lowest, and r²SCAN chose among eight for a low energy, a clean gap, a small field in the channel and a usual density. The cell was aged until 47 anneals and pushes with PET-MAD proposed nothing that r²SCAN put 0.01 eV lower. r²SCAN then relaxed its atoms and its period. A real interface has many local structures, and this is only one.", "method": "Plane-wave PAW DFT in our DFT code, with waves that fade out about a cutoff of 510 eV and end at 561, the one k-point (¼, ¼, ¼) and 0.01 eV of Gaussian smearing. A model of springs sketched routes for this step, with its possible partners and the sides from which they meet. PET-MAD and another learned potential followed those, and proposed 2 routes. The meta-GGA r²SCAN took a single point at each one's top, and relaxed the ends of each, with all atoms free in a fixed lattice. It ran a climbing-image nudged elastic band of five inner images on 1 of them. The screened hybrid HSE06 then relaxed that route's ends and band again. The values in the double range-separated hybrid HISS and the long-range corrected hybrid LC-ωPBE are single points on HSE06's structures. The values in r²SCAN+rVV10 and the GGA RPBE are single points on r²SCAN's structures. The periodic images of each stage's fitted dipole are removed by this study's own model of layered dielectrics. Every functional's start, top and end were solved with a search for lower electronic states. This is one step at one site of one model, and another mechanism can be lower. The energies have no vibrations, tunnelling or temperature.", "known_errors": "Against 10 measured activation energies of H₂'s reaction with dangling bonds and of the H's loss, with zero-point terms, HSE06 was 0.35 eV off on average (16% of their size). That missed our marks, but beat predicting no change between like cases. The others' mean misses were: HISS 0.36 eV (17%), r²SCAN 0.39 eV (18%). At the Si and Ge of a channel, its barriers counted from H₂ in the gas were on average 0.33 eV too low (21%), and its energies to free an H atom 0.48 eV too high (18%). Some of the measured barriers count from H₂ dissolved in the oxide, which could move that first error by 0.1 eV (6%) either way. Those are all in Si, SiGe, SiC or SiO₂, and no other material's, passivant's or step's energy was checked. In 162 cases drawn at random, a wider search from another seed found a top over 0.1 eV lower in r²SCAN for 11, by up to 1.05 eV (65% of its barrier). In 124 cases, VASP's r²SCAN barrier on the same structures differed by 0.01 eV on average (0.9%). A site alone was relaxed once from the clean stack's structure, with no search for lower forms. ", "notes": ["The path was begun for the named step, so a more direct one between these ends can be much lower.", "In HSE06 and r²SCAN the step between the relaxed ends differs from its name, as Si201–Cl283 also forms and C9–Cl283 is parted at both ends.", "In HSE06 and r²SCAN the H that is given off ends bonded to O272, and not as a free atom."], "conventions": "The reaction energy is the end's less the start's. Each is this route's own local minimum, with the reactants or the products side by side, and their lowest form can lie well under it. Atoms keep their numbers in the clean stack, but for added ones and the site's own H, which follow those, and z runs across the layers. Each near atom is given in one periodic image, so a bond may cross the cell's edge. An IAO charge is an atom's charge in our DFT code's intrinsic atomic orbitals.", "bonds_in_HSE06": {"broken": ["Cl283–H284"], "formed": ["Si201–Cl283", "O272–H284"]}, "barrier_eV": {"HSE06": 1.6, "HISS": 1.73, "LC-ωPBE": 1.67, "r²SCAN": 1.61, "r²SCAN+rVV10": 1.58, "RPBE": 1.6}, "reverse_barrier_eV": {"HSE06": 0.32, "HISS": 0.42, "LC-ωPBE": 0.39, "r²SCAN": 0.31, "r²SCAN+rVV10": 0.32, "RPBE": 0.15}, "reaction_energy_eV": {"HSE06": 1.28, "HISS": 1.31, "LC-ωPBE": 1.28, "r²SCAN": 1.3, "r²SCAN+rVV10": 1.26, "RPBE": 1.45}, "eV over the neutral dangling bond alone and HCl in the gas": {"start": {"HSE06": 0.37, "HISS": 0.27, "LC-ωPBE": 0.34, "r²SCAN": 0.14, "r²SCAN+rVV10": -0.17, "RPBE": 0.92}, "top": {"HSE06": 1.97, "HISS": 2.0, "LC-ωPBE": 2.02, "r²SCAN": 1.75, "r²SCAN+rVV10": 1.41, "RPBE": 2.52}, "end": {"HSE06": 1.65, "HISS": 1.58, "LC-ωPBE": 1.63, "r²SCAN": 1.43, "r²SCAN+rVV10": 1.09, "RPBE": 2.37}}, "eV over the neutral passivated site alone and a free H atom": {"start": {"HSE06": -2.49, "HISS": -2.6, "LC-ωPBE": -2.49, "r²SCAN": -2.75, "r²SCAN+rVV10": -2.77, "RPBE": -2.54}, "top": {"HSE06": -0.89, "HISS": -0.87, "LC-ωPBE": -0.81, "r²SCAN": -1.14, "r²SCAN+rVV10": -1.19, "RPBE": -0.95}, "end": {"HSE06": -1.21, "HISS": -1.29, "LC-ωPBE": -1.2, "r²SCAN": -1.45, "r²SCAN+rVV10": -1.51, "RPBE": -1.1}}, "reaction_energy_between_the_separated_parts_eV": {"HSE06": 2.86, "HISS": 2.87, "LC-ωPBE": 2.83, "r²SCAN": 2.89, "r²SCAN+rVV10": 2.6, "RPBE": 3.47}, "agreement_of_the_functionals": {"spread_of_the_barrier": "0.15 eV, or 9% of HSE06's barrier", "all_give_the_reaction_energy_one_sign": true}, "paths": {"HSE06": {"distance_along_it_angstrom": [0.0, 1.92, 3.76, 5.38, 6.91, 8.85, 9.72], "uncorrected_energy_eV": [0.0, 0.06, 0.13, 0.3, 1.3, 1.67, 1.4], "lengths_angstrom": {"C9–Cl283": [4.48, 4.58, 4.49, 4.29, 3.63, 3.41, 3.32], "Si201–Cl283": [3.64, 3.64, 3.5, 3.41, 2.21, 2.11, 2.11], "O272–H284": [4.2, 4.77, 2.92, 3.38, 3.05, 1.22, 0.98], "Cl283–H284": [1.29, 1.29, 1.28, 1.28, 2.0, 3.82, 4.19]}}, "r²SCAN": {"distance_along_it_angstrom": [0.0, 1.84, 3.61, 4.84, 6.38, 8.21, 9.29], "uncorrected_energy_eV": [0.0, 0.06, 0.07, 0.28, 1.39, 1.68, 1.41], "lengths_angstrom": {"C9–Cl283": [4.47, 4.57, 4.66, 4.3, 3.63, 3.43, 3.33], "Si201–Cl283": [3.61, 3.63, 3.7, 3.43, 2.23, 2.13, 2.12], "O272–H284": [4.18, 4.8, 3.42, 3.28, 2.93, 1.23, 0.99], "Cl283–H284": [1.29, 1.29, 1.29, 1.29, 2.04, 3.77, 4.33]}}}, "hydrogen's_vibrations_in_r²SCAN": {"moving_atoms_with_all_others_held": ["H284"], "harmonic_modes_per_cm": {"start": [377, 478, 2694], "top": ["702i", 1197, 1579], "end": [550, 1212, 3178]}, "zero_point_energy_to_add_eV": {"barrier": {"H": -0.048, "D": -0.034}, "reverse_barrier": {"H": -0.134, "D": -0.095}, "reaction_energy": {"H": 0.086, "D": 0.061}}}, "rates": {"about": "Estimates as (kT/h) exp(−barrier/kT), with any zero-point term above, and with no entropy or tunnelling. They are for atoms that already lie as at that end, so the supply of a reactant isn't in them. A barrier under 0.15 eV has none, nor has a path with no top between its ends, or an end that is held or that lies over a dip. The isotope ratio is from the harmonic partition functions of the modes above. An error of 0.1 eV is a factor of 18 at 125 °C, and of 6 at 400 °C.", "forward at 125 °C": {"log10_per_second": {"HSE06": -6.7, "HISS": -8.4, "LC-ωPBE": -7.6, "r²SCAN": -6.9, "r²SCAN+rVV10": -6.5, "RPBE": -6.7}, "spread_in_decades": 1.9, "rate_over_that_with_D_for_every_moving_H": 2.0}, "forward at 400 °C": {"log10_per_second": {"HSE06": 1.5, "HISS": 0.6, "LC-ωPBE": 1.0, "r²SCAN": 1.5, "r²SCAN+rVV10": 1.7, "RPBE": 1.5}, "spread_in_decades": 1.1, "rate_over_that_with_D_for_every_moving_H": 1.7}, "reverse at 125 °C": {"log10_per_second": {"HSE06": 10.6, "HISS": 9.3, "LC-ωPBE": 9.7, "r²SCAN": 10.7, "r²SCAN+rVV10": 10.6}, "spread_in_decades": 1.4, "rate_over_that_with_D_for_every_moving_H": 3.5}, "reverse at 400 °C": {"log10_per_second": {"HSE06": 11.8, "HISS": 11.0, "LC-ωPBE": 11.2, "r²SCAN": 11.8, "r²SCAN+rVV10": 11.8}, "spread_in_decades": 0.8, "rate_over_that_with_D_for_every_moving_H": 2.3}}, "electrons_in_HSE06": {"gap of 4H-SiC, eV": 3.13, "start": {"iao_charges": {"Cl283": -0.24, "H284": 0.23, "C9": -0.82}, "hirshfeld_spins": {"C9": 0.61}, "localised orbitals over the valence edge of 4H-SiC": [{"eV": 2.39, "spin": "down", "filling": 0.0, "largest_shares": {"C9": 0.56}}]}, "top": {"iao_charges": {"Cl283": -0.34, "H284": 0.4, "C9": -0.83}, "hirshfeld_spins": {"C9": 0.6}, "localised orbitals over the valence edge of 4H-SiC": [{"eV": 2.75, "spin": "down", "filling": 0.0, "largest_shares": {"C9": 0.55}}]}, "end": {"iao_charges": {"Cl283": -0.33, "H284": 0.44, "C9": -0.83}, "hirshfeld_spins": {"C9": 0.59}, "localised orbitals over the valence edge of 4H-SiC": [{"eV": 2.85, "spin": "down", "filling": 0.0, "largest_shares": {"C9": 0.54}}]}}, "ends_in_HSE06": {"start": [{"atom": "Cl283", "bonds_angstrom": {"H284": 1.29}}, {"atom": "H284", "bonds_angstrom": {"Cl283": 1.29}}, {"atom": "C9", "bonds_angstrom": {"Si22": 1.837, "Si23": 1.839, "Si25": 1.84}, "bond_angles_degrees": [112.6, 115.6, 117.3]}], "end": [{"atom": "Cl283", "bonds_angstrom": {"Si201": 2.107}}, {"atom": "H284", "bonds_angstrom": {"O272": 0.982}}, {"atom": "C9", "bonds_angstrom": {"Si23": 1.832, "Si22": 1.836, "Si25": 1.839}, "bond_angles_degrees": [112.5, 116.6, 117.3]}]}, "near_atoms_in_HSE06_angstrom": {"start": {"H284": [0.81, 3.36, 0.65], "O272": [-1.2, -0.06, -0.72], "O240": [1.17, -0.34, 1.23], "Si210": [-0.14, -0.8, 2.09], "Si197": [-1.68, -1.54, -0.33], "O227": [1.97, 0.27, -1.2], "O252": [-1.24, -1.63, 1.22], "Si192": [2.48, -0.07, 0.3], "Si199": [-1.61, 0.99, -1.86], "O274": [-0.65, 2.25, -1.67], "O263": [-1.0, 0.3, 2.89], "Cl283": [0.13, 2.69, 1.51], "Si188": [-0.29, 3.81, -1.82], "O276": [1.07, 4.03, -0.96], "O255": [-2.15, 2.45, 3.29], "O258": [1.22, 0.93, 4.38], "Si203": [2.56, 3.84, -1.58], "Si201": [2.58, 1.9, 4.08], "O270": [3.6, 3.6, -0.38], "O242": [2.69, 3.24, 3.16], "C6": [0.94, 0.43, 5.75], "O249": [-1.14, 4.75, 3.41], "Si22": [-0.43, 1.54, 6.37], "C9": [0.0, 3.28, 5.95], "C7": [-2.97, 4.02, 5.54], "Si25": [1.73, 3.71, 6.4], "Si23": [-1.3, 4.53, 6.31], "C14": [2.17, 5.46, 5.82], "C37": [-0.43, 1.53, 8.26], "C40": [1.72, 3.75, 8.28], "C38": [-1.29, 4.5, 8.22]}, "top, those over 0.1 Å from the start": {"H284": [0.0, 0.0, 0.0], "O272": [-1.02, -0.08, -0.67], "O240": [0.85, -0.21, 0.9], "Si210": [-0.26, -0.82, 2.11], "O252": [-1.37, -1.61, 1.23], "Si192": [2.45, -0.02, 0.22], "O274": [-0.61, 2.25, -1.56], "O263": [-1.07, 0.23, 2.96], "Cl283": [0.83, 2.55, 2.72], "O258": [1.39, 0.53, 4.47], "Si201": [2.48, 1.92, 3.88], "O242": [3.35, 3.2, 3.16], "C6": [0.92, 0.34, 5.81]}, "end, those over 0.1 Å from the start": {"H284": [-0.21, 0.18, -0.44], "O272": [-1.11, -0.03, -0.78], "O240": [1.05, -0.26, 1.16], "O227": [1.87, 0.27, -1.17], "O252": [-1.3, -1.52, 1.21], "Si199": [-1.67, 1.09, -1.98], "Cl283": [0.83, 2.6, 2.81], "O276": [1.03, 4.02, -0.86], "O258": [1.42, 0.51, 4.46], "Si203": [2.52, 3.87, -1.49], "Si201": [2.5, 1.92, 3.89], "O242": [3.37, 3.19, 3.16], "C6": [0.93, 0.33, 5.8]}}, "run_times": ["r²SCAN relaxation in our DFT code (282 atoms): 48 s on 16 vCPUs (AMD EPYC).", "r²SCAN single point with a search for lower states in our DFT code, 6 runs (281 to 283 atoms): 100 to 429 s each on 16 vCPUs (AMD EPYC, Intel Xeon).", "sketches of the reaction's routes from a model of springs: 3 s on 2 vCPUs (AMD EPYC).", "searches for saddles and their ends with a learned potential, and not DFT (283 atoms): 72 s on one shared H100.", "r²SCAN single point in our DFT code, 2 runs (283 atoms): 62 to 147 s each on 16 vCPUs (AMD EPYC, AMD EPYC 9755).", "r²SCAN relaxation of a reaction's end in our DFT code, 6 runs (281 to 283 atoms): 94 to 392 s each on 16 vCPUs (AMD EPYC, Intel Xeon).", "search of the reaction's routes with the learned potential PET-MAD (283 atoms): 1,150 s on 16 vCPUs (AMD EPYC).", "r²SCAN elastic band in our DFT code (283 atoms): 6,697 s on 16 vCPUs (Intel Xeon).", "HSE06 relaxation in our DFT code (282 atoms): 221 s on 16 vCPUs (AMD EPYC).", "HSE06 single point with a search for lower states in our DFT code, 2 runs (281 to 282 atoms): 29 s each on one H200.", "HSE06 relaxation of a reaction's end in our DFT code, 3 runs (282 to 283 atoms): 428 to 1,065 s each on 16 vCPUs (AMD EPYC, Intel Xeon).", "HSE06 elastic band in our DFT code (283 atoms): 228 s on one H100.", "HSE06 single point with a search for lower states in our DFT code, 3 runs (283 atoms): 509 to 886 s each on 32 vCPUs (AMD EPYC, AMD EPYC 9755, Intel Xeon).", "HSE06 relaxation of a reaction's end in our DFT code (281 atoms): 26 s on one H200.", "HSE06 single point with a search for lower states in our DFT code (282 atoms): 31 s on one H100.", "HISS single point with a search for lower states in our DFT code, 3 runs (283 atoms): 552 to 1,109 s each on 32 vCPUs (Intel Xeon).", "HISS single point with a search for lower states in our DFT code, 2 runs (281 to 282 atoms): 53 to 66 s each on one H200.", "HISS single point with a search for lower states in our DFT code (282 atoms): 47 s on one H100.", "RPBE single point with a search for lower states in our DFT code, 6 runs (281 to 283 atoms): 78 to 382 s each on 16 vCPUs (AMD EPYC, Intel Xeon).", "r²SCAN+rVV10 single point with a search for lower states in our DFT code, 6 runs (281 to 283 atoms): 80 to 438 s each on 16 vCPUs (AMD EPYC, Intel Xeon).", "LC-ωPBE single point with a search for lower states in our DFT code, 3 runs (283 atoms): 1,335 to 2,012 s each on 32 vCPUs (AMD EPYC, Intel Xeon).", "LC-ωPBE single point with a search for lower states in our DFT code, 2 runs (281 to 282 atoms): 68 to 69 s each on one H200.", "LC-ωPBE single point with a search for lower states in our DFT code (282 atoms): 66 s on one H100.", "r²SCAN displacements of hydrogen in our DFT code, 3 runs (283 atoms): 395 to 603 s each on 16 vCPUs (Intel Xeon)."]}